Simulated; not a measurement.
{"formula": "K2TlLaF8", "space_group": "P2/m", "property": "electric field gradients and quadrupole couplings", "method": {"name": "r²SCAN", "program": "dft", "known_error": "In our tests on 74 crystals, 83 quadrupole couplings of various elements lay typically 10% from the measured ones, and within 25% four times in five, though small ones can be far off."}, "notes": ["The gradients are for atoms at rest. Vzz is the tensor's principal value of largest size. A coupling is the size of eQVzz/h, for the isotope's tabulated quadrupole moment Q (Stone, IAEA, INDC(NDS)-0833, 2021). A site's number counts its element's sites in the structure's order.", "Spin–orbit coupling is left out, which can move the gradients at and beside Tl. In our tests it moved some heavy elements' by next to nothing, and Bi's in Bi₂Se₃ by over half.", "We haven't compared a gradient at Tl with measurement, so the known error doesn't cover it.", "The remaining notes are on the crystal's structure and ground state.", "The gap of a halide in r²SCAN is typically 25 to 35% too narrow, by our tests."], "structure": {"cell": {"a": 3.96, "b": 7.904, "c": 6.179, "beta": 90.94}, "sites": [["K", "2i", 0, 0.2382, 0], ["Tl", "1g", 0.5, 0, 0.5], ["La", "1h", 0.5, 0.5, 0.5], ["F", "2m", 0.0157, 0, 0.2977], ["F", "2n", 0.0019, 0.5, 0.7225], ["F", "4o", 0.4906, 0.237, 0.7098]], "relaxed_in": "r²SCAN", "starting_structure": "a calculated one from the Alexandria database"}, "values": {"sites": {"K": {"Vzz_1e21_V_per_m2": -2.69, "asymmetry": 0.06, "isotope": "39K", "quadrupole_coupling_size_MHz": 3.93, "highest_NQR_line_MHz": 1.96}, "Tl": {"Vzz_1e21_V_per_m2": 10.2, "asymmetry": 0.09}, "La": {"Vzz_1e21_V_per_m2": 5.68, "asymmetry": 0.3, "Vzz_axis": "along c", "isotope": "139La", "quadrupole_coupling_size_MHz": 28.3, "highest_NQR_line_MHz": 6.0}, "F1": {"Vzz_1e21_V_per_m2": 9.01, "asymmetry": 0.72}, "F2": {"Vzz_1e21_V_per_m2": -2.27, "asymmetry": 0.51}, "F3": {"Vzz_1e21_V_per_m2": 7.74, "asymmetry": 0.38}}}, "ground_state": {"method": "r²SCAN", "program": "dft", "energy_above_hull_meV_per_atom": 47, "magnetic_order": "none"}, "run_times": {"this_property": ["r²SCAN single point with electric field gradients (12 atoms, 192 k-points): 34 s on 4 vCPUs (Intel Xeon)."]}}